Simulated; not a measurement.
{"material": "monolayer BiOI on NbC(100)", "family": "contacts to monolayer semiconductors", "design": {"channel": "BiOI", "contact": "NbC", "face": null}, "system": "monolayer BiOI on NbC(100)", "channel": "BiOI", "contact": "NbC", "contact_structure": "rock salt", "contact_face": "(100)", "method": "One unstrained sheet on a slab of the contact, relaxed in r²SCAN+rVV10 by our DFT code, with 0.1 eV of Gaussian smearing, from a structure that the learned potential PET-MAD had chosen and relaxed. The Fermi level and the electrostatic potential are from r²SCAN+rVV10 single points in our DFT code. The work of separation is from r²SCAN+rVV10 single points on the whole and its two parts, in our DFT code. The free sheet's HSE06 band edges, from our DFT code, with spin–orbit shifts from HSE06 runs with and without the coupling in our DFT code, are placed by the electrostatic potential at the sheet's innermost atoms. The values are the cells' weighted mean. The check against measurements used spin–orbit shifts from r²SCAN+rVV10 in VASP, and wasn't repeated with the shifts that are used here.", "check_against_measurements": {"summary": "Against published spectra of 18 monolayers on clean conductors (such as those of Bruix et al.), hole barriers were 0.20 eV off (root mean square, and 0.64 at worst), and the change from one channel to another 0.13 eV off, while three monolayer transistors' electron barriers (Xing et al. and Liu et al.) were 0.16 to 0.63 eV under the calculated ones. The change from one contact to another is much less sure: in those spectra it was 0.23 eV off, no better than predicting no change (0.20), and in devices, mostly of thicker flakes that were calculated as one sheet, it was 0.34 eV off against 0.42, a gain that rests on one laboratory's series, with only 5 of 14 large calculated changes measured at half their size or more. One more measured contact gave no result, as its relaxation didn't settle. A later comparison, with one spectrum each of MoSSe, WSSe, PtTe₂, phosphorene, arsenene and PbI₂ (such as that of Sakano et al.), was worse: their hole barriers were 0.38 eV off (0.73 for phosphorene), and a change of channel 0.41 eV, against 0.73 for predicting none. Beyond those, only the dichalcogenides of Mo and W, PtSe₂, InSe and GaSe were compared. The other properties, the metallic compounds and most of the other contacts weren't.", "properties": {"electron barrier": {"bar": "missed, with an error of 0.23 eV in a change of contact in spectra, against 0.20 for predicting no change, though it met the bar in devices and, over all the spectra, for a change of channel", "least_change_taken_as_resolved": "0.45 eV"}, "hole barrier": {"bar": "missed, with an error of 0.23 eV in a change of contact in spectra, against 0.20 for predicting no change, though it met the bar in devices and, over all the spectra, for a change of channel", "least_change_taken_as_resolved": "0.45 eV"}}, "failed": {"a barrier's change between two contacts, against spectra": "an error in a change of 0.23 eV, against a bar of 0.40 and 0.20 for predicting no change, though it beat that against devices"}}, "limits": "This is an ideal, clean and static contact to an undoped sheet, unlike a metal that is evaporated straight onto one. The free sheet's edges are moved rigidly, which leaves out the contact's screening of the gap and the mixing of their states. Barriers read from transistors can be far lower. Only pure Fe, Co and Ni have spin, and no charge density wave is looked for, though a contact's free top layer can relax into one. The sheet can shift one thin slab's work function by up to about 0.3 eV.", "caution": "Some of these results are doubtful; see the notes after them.", "definitions": "The electron barrier is the sheet's conduction edge less the Fermi level, and the hole barrier the Fermi level less its valence edge. The spacing is between the two facing planes of atoms. The work of separation parts the two without letting either relax.", "free_sheet": {"structure": "matlockite type", "lattice_A": [3.984, 3.984], "ionisation_energy_eV": 6.767, "electron_affinity_eV": 4.824}, "values": {"electron_barrier_eV": -0.669, "hole_barrier_eV": 2.613, "work_function_of_slab_underside_eV": 3.672, "vacuum_level_change_on_adding_sheet_eV": 0.519, "rigid_work_of_separation_J_per_m2": 0.459, "spacing_between_outer_planes_A": 3.331}, "cells": [{"contact_thickness": "4 planes", "contact_strains": [-0.0044, -0.0044], "area_A2": 79.38, "weight": 0.5, "values": {"electron_barrier_eV": -0.682, "hole_barrier_eV": 2.625, "work_function_of_slab_underside_eV": 3.639, "vacuum_level_change_on_adding_sheet_eV": 0.538, "rigid_work_of_separation_J_per_m2": 0.455, "spacing_between_outer_planes_A": 3.353}, "largest_force_eV_per_A": 0.017, "structure_from_learned_potential": {"cell_A": [[3.984, 7.969, 0.0], [-7.969, 3.984, 0.0], [0.0, 0.0, 30.413]], "symbols": ["Bi", "I", "Bi", "O", "O", "I", "Bi", "I", "Bi", "O", "O", "I", "Bi", "I", "Bi", "O", "O", "I", "Bi", "I", "Bi", "O", "O", "I", "Bi", "I", "Bi", "O", "O", "I", "Nb", "Nb", "Nb", "Nb", "Nb", "Nb", "Nb", "Nb", "C", "C", "C", "C", "C", "C", "C", "C", "Nb", "Nb", "Nb", "Nb", "Nb", "Nb", "Nb", "Nb", "C", "C", "C", "C", "C", "C", "C", "C", "Nb", "Nb", "Nb", "Nb", "Nb", "Nb", "Nb", "Nb", "C", "C", "C", "C", "C", "C", "C", "C", "Nb", "Nb", "Nb", "Nb", "Nb", "Nb", "Nb", "Nb", "C", "C", "C", "C", "C", "C", "C", "C"], "positions_A": [[-3.369, 10.188, 21.546], [-1.382, 12.177, 23.411], [-1.38, 12.176, 19.113], [-3.37, 12.171, 20.312], [-1.379, 10.184, 20.299], [-3.363, 10.137, 17.142], [-3.369, 14.168, 21.548], [-1.378, 16.156, 23.411], [-1.378, 16.163, 19.116], [-3.365, 16.171, 20.312], [-1.374, 14.166, 20.312], [-3.405, 14.2, 17.25], [0.611, 6.204, 21.547], [2.609, 8.192, 23.412], [2.602, 8.191, 19.11], [0.617, 8.196, 20.3], [2.608, 6.2, 20.301], [0.677, 6.262, 17.101], [0.615, 10.184, 21.546], [2.608, 12.174, 23.411], [2.605, 12.18, 19.12], [0.611, 12.169, 20.303], [2.595, 10.187, 20.31], [0.546, 10.171, 17.068], [0.614, 14.175, 21.547], [2.604, 16.157, 23.413], [2.603, 16.165, 19.1], [0.616, 16.158, 20.308], [2.615, 14.166, 20.308], [0.669, 14.121, 17.176], [0.99, 6.966, 13.687], [1.991, 3.983, 13.652], [-2.992, 8.976, 13.672], [-2.005, 5.979, 13.671], [-0.989, 2.989, 13.662], [0.001, 0.001, 13.662], [-4.983, 4.986, 13.655], [-3.978, 1.998, 13.696], [1.003, 1.988, 13.851], [-5.972, 3.0, 13.871], [-2.984, 3.994, 13.87], [-1.977, 0.99, 13.88], [2.982, 5.972, 13.867], [-3.996, 6.981, 13.858], [-1.006, 7.967, 13.893], [-0.008, 4.964, 13.867], [-1.992, 0.996, 11.512], [2.988, 5.977, 11.512], [-5.977, 2.988, 11.512], [-0.996, 7.969, 11.512], [0.0, 4.981, 11.512], [0.996, 1.992, 11.512], [-3.984, 6.973, 11.512], [-2.988, 3.984, 11.512], [1.992, 3.984, 11.597], [-4.981, 4.981, 11.597], [-1.992, 5.977, 11.597], [-0.996, 2.988, 11.597], [0.0, 0.0, 11.597], [-2.988, 8.965, 11.597], [-3.984, 1.992, 11.597], [0.996, 6.973, 11.597], [-0.996, 2.988, 9.38], [0.0, 0.0, 9.38], [-4.981, 4.981, 9.38], [-3.984, 1.992, 9.38], [0.996, 6.973, 9.38], [1.992, 3.984, 9.38], [-2.988, 8.965, 9.38], [-1.992, 5.977, 9.38], [2.988, 5.977, 9.274], [-3.984, 6.973, 9.274], [-0.996, 7.969, 9.274], [0.0, 4.981, 9.274], [0.996, 1.992, 9.274], [-5.977, 2.988, 9.274], [-2.988, 3.984, 9.274], [-1.992, 0.996, 9.274], [0.0, 4.981, 7.214], [0.996, 1.992, 7.214], [-3.984, 6.973, 7.214], [-2.988, 3.984, 7.214], [-1.992, 0.996, 7.214], [2.988, 5.977, 7.214], [-5.977, 2.988, 7.214], [-0.996, 7.969, 7.214], [0.0, 0.0, 7.0], [-2.988, 8.965, 7.0], [-3.984, 1.992, 7.0], [0.996, 6.973, 7.0], [1.992, 3.984, 7.0], [-4.981, 4.981, 7.0], [-1.992, 5.977, 7.0], [-0.996, 2.988, 7.0]]}, "structure_after_dft": {"cell_A": [[3.984, 7.969, 0.0], [-7.969, 3.984, 0.0], [0.0, 0.0, 30.413]], "symbols": ["Bi", "I", "Bi", "O", "O", "I", "Bi", "I", "Bi", "O", "O", "I", "Bi", "I", "Bi", "O", "O", "I", "Bi", "I", "Bi", "O", "O", "I", "Bi", "I", "Bi", "O", "O", "I", "Nb", "Nb", "Nb", "Nb", "Nb", "Nb", "Nb", "Nb", "C", "C", "C", "C", "C", "C", "C", "C", "Nb", "Nb", "Nb", "Nb", "Nb", "Nb", "Nb", "Nb", "C", "C", "C", "C", "C", "C", "C", "C", "Nb", "Nb", "Nb", "Nb", "Nb", "Nb", "Nb", "Nb", "C", "C", "C", "C", "C", "C", "C", "C", "Nb", "Nb", "Nb", "Nb", "Nb", "Nb", "Nb", "Nb", "C", "C", "C", "C", "C", "C", "C", "C"], "positions_A": [[-3.368, 10.186, 21.455], [-1.38, 12.179, 23.294], [-1.376, 12.17, 19.025], [-3.37, 12.173, 20.226], [-1.379, 10.183, 20.221], [-3.367, 10.149, 17.122], [-3.368, 14.166, 21.45], [-1.377, 16.158, 23.292], [-1.374, 16.164, 19.027], [-3.366, 16.171, 20.224], [-1.374, 14.167, 20.224], [-3.396, 14.193, 17.172], [0.612, 6.198, 21.456], [2.611, 8.194, 23.295], [2.602, 8.19, 19.022], [0.617, 8.196, 20.221], [2.61, 6.2, 20.22], [0.657, 6.251, 17.102], [0.618, 10.182, 21.457], [2.609, 12.176, 23.294], [2.606, 12.178, 19.027], [0.612, 12.169, 20.22], [2.597, 10.187, 20.225], [0.564, 10.176, 17.089], [0.614, 14.172, 21.453], [2.605, 16.159, 23.296], [2.609, 16.163, 19.016], [0.614, 16.156, 20.225], [2.615, 14.165, 20.225], [0.652, 14.13, 17.139], [0.992, 6.964, 13.716], [1.993, 3.981, 13.69], [-2.99, 8.973, 13.706], [-2.002, 5.978, 13.703], [-0.989, 2.988, 13.696], [-0.0, 0.0, 13.695], [-4.982, 4.982, 13.692], [-3.976, 1.995, 13.72], [1.001, 1.989, 13.82], [-5.972, 2.995, 13.845], [-2.986, 3.989, 13.843], [-1.984, 0.992, 13.854], [2.984, 5.975, 13.84], [-3.992, 6.98, 13.831], [-1.001, 7.97, 13.863], [-0.005, 4.971, 13.84], [-1.992, 0.996, 11.526], [2.988, 5.977, 11.526], [-5.977, 2.988, 11.526], [-0.996, 7.969, 11.526], [0.0, 4.981, 11.526], [0.996, 1.992, 11.526], [-3.984, 6.973, 11.526], [-2.988, 3.984, 11.526], [1.992, 3.984, 11.649], [-4.981, 4.981, 11.649], [-1.992, 5.977, 11.649], [-0.996, 2.988, 11.649], [0.0, 0.0, 11.649], [-2.988, 8.965, 11.649], [-3.984, 1.992, 11.649], [0.996, 6.973, 11.649], [-0.996, 2.988, 9.432], [0.0, 0.0, 9.432], [-4.981, 4.981, 9.432], [-3.984, 1.992, 9.432], [0.996, 6.973, 9.432], [1.992, 3.984, 9.432], [-2.988, 8.965, 9.432], [-1.992, 5.977, 9.432], [2.988, 5.977, 9.295], [-3.984, 6.973, 9.295], [-0.996, 7.969, 9.295], [0.0, 4.981, 9.295], [0.996, 1.992, 9.295], [-5.977, 2.988, 9.295], [-2.988, 3.984, 9.295], [-1.992, 0.996, 9.295], [0.0, 4.981, 7.253], [0.996, 1.992, 7.253], [-3.984, 6.973, 7.253], [-2.988, 3.984, 7.253], [-1.992, 0.996, 7.253], [2.988, 5.977, 7.253], [-5.977, 2.988, 7.253], [-0.996, 7.969, 7.253], [0.0, 0.0, 7.081], [-2.988, 8.965, 7.081], [-3.984, 1.992, 7.081], [0.996, 6.973, 7.081], [1.992, 3.984, 7.081], [-4.981, 4.981, 7.081], [-1.992, 5.977, 7.081], [-0.996, 2.988, 7.081]]}}, {"contact_thickness": "5 planes", "contact_strains": [-0.0044, -0.0044], "area_A2": 79.38, "weight": 0.5, "values": {"electron_barrier_eV": -0.657, "hole_barrier_eV": 2.6, "work_function_of_slab_underside_eV": 3.706, "vacuum_level_change_on_adding_sheet_eV": 0.501, "rigid_work_of_separation_J_per_m2": 0.462, "spacing_between_outer_planes_A": 3.31}, "largest_force_eV_per_A": 0.006, "structure_from_learned_potential": {"cell_A": [[3.984, 7.969, 0.0], [-7.969, 3.984, 0.0], [0.0, 0.0, 32.658]], "symbols": ["Bi", "I", "Bi", "O", "O", "I", "Bi", "I", "Bi", "O", "O", "I", "Bi", "I", "Bi", "O", "O", "I", "Bi", "I", "Bi", "O", "O", "I", "Bi", "I", "Bi", "O", "O", "I", "Nb", "Nb", "Nb", "Nb", "Nb", "Nb", "Nb", "Nb", "C", "C", "C", "C", "C", "C", "C", "C", "Nb", "Nb", "Nb", "Nb", "Nb", "Nb", "Nb", "Nb", "C", "C", "C", "C", "C", "C", "C", "C", "Nb", "Nb", "Nb", "Nb", "Nb", "Nb", "Nb", "Nb", "C", "C", "C", "C", "C", "C", "C", "C", "Nb", "Nb", "Nb", "Nb", "Nb", "Nb", "Nb", "Nb", "C", "C", "C", "C", "C", "C", "C", "C", "Nb", "Nb", "Nb", "Nb", "Nb", "Nb", "Nb", "Nb", "C", "C", "C", "C", "C", "C", "C", "C"], "positions_A": [[-9.282, 12.063, 23.796], [-7.29, 14.049, 25.655], [-7.292, 14.055, 21.363], [-9.279, 14.064, 22.559], [-7.286, 12.06, 22.558], [-9.316, 12.081, 19.512], [-9.286, 16.051, 23.793], [-7.288, 18.038, 25.656], [-7.294, 18.039, 21.36], [-9.28, 18.044, 22.546], [-7.288, 16.046, 22.546], [-9.228, 16.12, 19.354], [-5.299, 8.076, 23.792], [-3.304, 10.067, 25.656], [-3.308, 10.072, 21.367], [-5.301, 10.063, 22.548], [-3.318, 8.081, 22.556], [-5.375, 8.083, 19.31], [-5.298, 12.067, 23.792], [-3.307, 14.05, 25.658], [-3.31, 14.056, 21.343], [-5.298, 14.049, 22.551], [-3.298, 12.059, 22.552], [-5.24, 12.021, 19.408], [-5.296, 16.048, 23.79], [-3.31, 18.038, 25.656], [-3.308, 18.039, 21.36], [-5.299, 18.032, 22.558], [-3.307, 16.046, 22.543], [-5.296, 15.984, 19.378], [0.993, 6.976, 15.913], [1.999, 3.987, 15.954], [-2.983, 8.964, 15.917], [-1.992, 5.979, 15.918], [-1.001, 2.999, 15.935], [-0.013, 0.002, 15.931], [-4.987, 4.972, 15.944], [-3.987, 1.989, 15.909], [0.988, 1.988, 16.156], [-5.987, 2.97, 16.123], [-2.996, 3.98, 16.123], [-2.006, 1.005, 16.117], [2.992, 5.982, 16.125], [-3.969, 6.963, 16.135], [-0.991, 7.965, 16.108], [0.005, 4.992, 16.13], [-1.992, 0.996, 13.797], [2.988, 5.977, 13.797], [-5.977, 2.988, 13.797], [-0.996, 7.969, 13.797], [0.0, 4.981, 13.797], [0.996, 1.992, 13.797], [-3.984, 6.973, 13.797], [-2.988, 3.984, 13.797], [1.992, 3.984, 13.833], [-4.981, 4.981, 13.833], [-1.992, 5.977, 13.833], [-0.996, 2.988, 13.833], [0.0, 0.0, 13.833], [-2.988, 8.965, 13.833], [-3.984, 1.992, 13.833], [0.996, 6.973, 13.833], [-0.996, 2.988, 11.563], [0.0, 0.0, 11.563], [-4.981, 4.981, 11.563], [-3.984, 1.992, 11.563], [0.996, 6.973, 11.563], [1.992, 3.984, 11.563], [-2.988, 8.965, 11.563], [-1.992, 5.977, 11.563], [2.988, 5.977, 11.569], [-3.984, 6.973, 11.569], [-0.996, 7.969, 11.569], [0.0, 4.981, 11.569], [0.996, 1.992, 11.569], [-5.977, 2.988, 11.569], [-2.988, 3.984, 11.569], [-1.992, 0.996, 11.569], [0.0, 4.981, 9.349], [0.996, 1.992, 9.349], [-3.984, 6.973, 9.349], [-2.988, 3.984, 9.349], [-1.992, 0.996, 9.349], [2.988, 5.977, 9.349], [-5.977, 2.988, 9.349], [-0.996, 7.969, 9.349], [0.0, 0.0, 9.296], [-2.988, 8.965, 9.296], [-3.984, 1.992, 9.296], [0.996, 6.973, 9.296], [1.992, 3.984, 9.296], [-4.981, 4.981, 9.296], [-1.992, 5.977, 9.296], [-0.996, 2.988, 9.296], [0.996, 6.973, 7.219], [1.992, 3.984, 7.219], [-2.988, 8.965, 7.219], [-1.992, 5.977, 7.219], [-0.996, 2.988, 7.219], [0.0, 0.0, 7.219], [-4.981, 4.981, 7.219], [-3.984, 1.992, 7.219], [0.996, 1.992, 7.0], [-5.977, 2.988, 7.0], [-2.988, 3.984, 7.0], [-1.992, 0.996, 7.0], [2.988, 5.977, 7.0], [-3.984, 6.973, 7.0], [-0.996, 7.969, 7.0], [0.0, 4.981, 7.0]]}, "structure_after_dft": {"cell_A": [[3.984, 7.969, 0.0], [-7.969, 3.984, 0.0], [0.0, 0.0, 32.658]], "symbols": ["Bi", "I", "Bi", "O", "O", "I", "Bi", "I", "Bi", "O", "O", "I", "Bi", "I", "Bi", "O", "O", "I", "Bi", "I", "Bi", "O", "O", "I", "Bi", "I", "Bi", "O", "O", "I", "Nb", "Nb", "Nb", "Nb", "Nb", "Nb", "Nb", "Nb", "C", "C", "C", "C", "C", "C", "C", "C", "Nb", "Nb", "Nb", "Nb", "Nb", "Nb", "Nb", "Nb", "C", "C", "C", "C", "C", "C", "C", "C", "Nb", "Nb", "Nb", "Nb", "Nb", "Nb", "Nb", "Nb", "C", "C", "C", "C", "C", "C", "C", "C", "Nb", "Nb", "Nb", "Nb", "Nb", "Nb", "Nb", "Nb", "C", "C", "C", "C", "C", "C", "C", "C", "Nb", "Nb", "Nb", "Nb", "Nb", "Nb", "Nb", "Nb", "C", "C", "C", "C", "C", "C", "C", "C"], "positions_A": [[-9.279, 12.06, 23.688], [-7.29, 14.051, 25.533], [-7.283, 14.058, 21.265], [-9.277, 14.065, 22.464], [-7.284, 12.06, 22.465], [-9.305, 12.079, 19.422], [-9.285, 16.044, 23.695], [-7.286, 18.042, 25.535], [-7.296, 18.037, 21.262], [-9.278, 18.045, 22.462], [-7.286, 16.047, 22.459], [-9.238, 16.108, 19.347], [-5.294, 8.076, 23.697], [-3.302, 10.069, 25.534], [-3.308, 10.074, 21.265], [-5.3, 10.064, 22.459], [-3.317, 8.082, 22.465], [-5.355, 8.082, 19.333], [-5.299, 12.066, 23.693], [-3.306, 14.052, 25.537], [-3.303, 14.057, 21.252], [-5.298, 14.049, 22.465], [-3.297, 12.059, 22.466], [-5.252, 12.027, 19.374], [-5.296, 16.049, 23.695], [-3.308, 18.042, 25.534], [-3.302, 18.031, 21.263], [-5.299, 18.032, 22.466], [-3.307, 16.047, 22.462], [-5.294, 15.995, 19.357], [0.994, 6.972, 15.972], [2.005, 3.984, 16.004], [-2.981, 8.966, 15.974], [-1.995, 5.98, 15.974], [-0.996, 3.001, 15.992], [-0.014, 0.002, 15.987], [-4.986, 4.967, 15.998], [-3.982, 1.988, 15.969], [0.992, 1.991, 16.154], [-5.983, 2.976, 16.126], [-2.994, 3.984, 16.125], [-2.002, 1.005, 16.121], [2.991, 5.98, 16.129], [-3.974, 6.968, 16.14], [-0.99, 7.967, 16.103], [0.005, 4.99, 16.134], [-1.992, 0.996, 13.866], [2.988, 5.977, 13.866], [-5.977, 2.988, 13.866], [-0.996, 7.969, 13.866], [0.0, 4.981, 13.866], [0.996, 1.992, 13.866], [-3.984, 6.973, 13.866], [-2.988, 3.984, 13.866], [1.992, 3.984, 13.865], [-4.981, 4.981, 13.865], [-1.992, 5.977, 13.865], [-0.996, 2.988, 13.865], [0.0, 0.0, 13.865], [-2.988, 8.965, 13.865], [-3.984, 1.992, 13.865], [0.996, 6.973, 13.865], [-0.996, 2.988, 11.608], [0.0, 0.0, 11.608], [-4.981, 4.981, 11.608], [-3.984, 1.992, 11.608], [0.996, 6.973, 11.608], [1.992, 3.984, 11.608], [-2.988, 8.965, 11.608], [-1.992, 5.977, 11.608], [2.988, 5.977, 11.608], [-3.984, 6.973, 11.608], [-0.996, 7.969, 11.608], [0.0, 4.981, 11.608], [0.996, 1.992, 11.608], [-5.977, 2.988, 11.608], [-2.988, 3.984, 11.608], [-1.992, 0.996, 11.608], [0.0, 4.981, 9.363], [0.996, 1.992, 9.363], [-3.984, 6.973, 9.363], [-2.988, 3.984, 9.363], [-1.992, 0.996, 9.363], [2.988, 5.977, 9.363], [-5.977, 2.988, 9.363], [-0.996, 7.969, 9.363], [0.0, 0.0, 9.352], [-2.988, 8.965, 9.352], [-3.984, 1.992, 9.352], [0.996, 6.973, 9.352], [1.992, 3.984, 9.352], [-4.981, 4.981, 9.352], [-1.992, 5.977, 9.352], [-0.996, 2.988, 9.352], [0.996, 6.973, 7.249], [1.992, 3.984, 7.249], [-2.988, 8.965, 7.249], [-1.992, 5.977, 7.249], [-0.996, 2.988, 7.249], [0.0, 0.0, 7.249], [-4.981, 4.981, 7.249], [-3.984, 1.992, 7.249], [0.996, 1.992, 7.067], [-5.977, 2.988, 7.067], [-2.988, 3.984, 7.067], [-1.992, 0.996, 7.067], [2.988, 5.977, 7.067], [-3.984, 6.973, 7.067], [-0.996, 7.969, 7.067], [0.0, 4.981, 7.067]]}}], "notes_on_the_results": {"notes": ["in the slab's own method the sheet's conduction edge lies at −0.51 eV from the Fermi level, so with 0.1 eV of smearing electrons enter that band and hold the Fermi level there; the electron barrier uses HSE06's edge with its spin–orbit shift, which lies at −0.16 eV from that one", "a negative electron barrier means that there is none, and its size is overstated, by up to 0.16 eV, since in the slab's own method, which has no spin–orbit coupling, that band begins to fill so much later"]}, "run_times": ["starting structure from the learned potential PET-MAD, 2 runs (94 to 110 atoms): 28 to 35 s each on 16 vCPUs (Intel Xeon).", "r²SCAN+rVV10 relaxation in our DFT code (94 atoms): 570 s on 16 vCPUs (AMD EPYC).", "r²SCAN+rVV10 single point in our DFT code, 2 runs (94 to 110 atoms): 237 to 239 s each on 60 vCPUs (AMD EPYC, Intel Xeon).", "r²SCAN+rVV10 single points on the whole and its two parts in our DFT code (94 atoms): 354 s on 16 vCPUs (AMD EPYC).", "r²SCAN+rVV10 relaxation in our DFT code (110 atoms): 511 s on 60 vCPUs (AMD EPYC).", "r²SCAN+rVV10 single points on the whole and its two parts in our DFT code (110 atoms): 284 s on 60 vCPUs (Intel Xeon).", "HSE06 run on the free sheet of BiOI for its spin–orbit shifts, without the coupling, started from r²SCAN, in our DFT code (6 atoms): 30 s on 16 vCPUs (Intel Xeon).", "HSE06 run on the free sheet of BiOI for its spin–orbit shifts, with the coupling, started from r²SCAN, in our DFT code (6 atoms): 369 s on 16 vCPUs (Intel Xeon)."]}